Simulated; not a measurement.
{"formula": "C20H20I3N4O2Re", "space_group": "P-1", "property": "effective masses", "method": {"name": "r²SCAN+rVV10 without spin–orbit coupling or phonons, as the bare bands' conductivity masses, averaged over each edge's carriers at 300 K", "program": "The DFT code and BoltzTraP2 26.3.1"}, "notes": ["A carrier's mass is the harmonic mean over directions.", "The distance to the next band is the least at one k-point, among the states within 0.1 eV of the edge.", "A density-of-states mass gives the effective density of states at 300 K, and can lie under the conductivity mass where a band isn't parabolic.", "Spin–orbit coupling on its heavy atoms can change the masses markedly.", "Values are capped at 50 mₑ. A heavier mass is only rough, and the interpolation's noise can make it far too light.", "Coordinates of k are in the reciprocal axes of the conventional cell."], "caution": "The crystal's structure or ground state is in some doubt; see the notes after the results.", "structure": {"cell": {"a": 7.957, "b": 8.95, "c": 9.313, "alpha": 91.8, "beta": 102.1, "gamma": 104.22}, "sites": [["N", "2i", 0.0565, 0.9366, 0.2206], ["N", "2i", 0.105, 0.8255, 0.9195], ["H", "2i", 0.0273, 0.5441, 0.2214], ["H", "2i", 0.1262, 0.3165, 0.5615], ["H", "2i", 0.138, 0.3373, 0.1237], ["H", "2i", 0.1522, 0.8231, 0.621], ["H", "2i", 0.1774, 0.2358, 0.8167], ["H", "2i", 0.2922, 0.1071, 0.2789], ["H", "2i", 0.2995, 0.5099, 0.7746], ["H", "2i", 0.3628, 0.0433, 0.5385], ["H", "2i", 0.3554, 0.9726, 0.9532], ["H", "2i", 0.4935, 0.7745, 0.8677], ["Re", "1a", 0, 0, 0], ["C", "2i", 0.0001, 0.6826, 0.8704], ["C", "2i", 0.0281, 0.2232, 0.5921], ["C", "2i", 0.0586, 0.1798, 0.7344], ["C", "2i", 0.0648, 0.5678, 0.8163], ["C", "2i", 0.1253, 0.855, 0.509], ["C", "2i", 0.2049, 0.0137, 0.3195], ["C", "2i", 0.2429, 0.976, 0.4634], ["C", "2i", 0.2435, 0.5981, 0.8133], ["C", "2i", 0.2785, 0.8556, 0.9145], ["C", "2i", 0.3519, 0.7452, 0.8637], ["O", "2i", 0.2117, 0.1316, 0.0341], ["I", "1h", 0.5, 0.5, 0.5], ["I", "2i", 0.4292, 0.6755, 0.2423]], "relaxed_in": "r²SCAN+rVV10", "starting_structure": "a measured one from the Crystallography Open Database"}, "values": {"electron_mass_mₑ": 9.9, "electron_masses_by_direction_mₑ": {"at 12° from [1−11]": 4.4, "at 19° from [110]": 23, "at 8° from [011]": 31}, "electron_density_of_states_mass_mₑ": 6.9, "effective_density_of_conduction_states_at_300_K_per_cm3": 4.6e+20, "conduction_bottom_at": "zone-boundary point k = (0, 0.5, −0.5)", "distance_to_the_next_conduction_band_eV": 0.47, "hole_mass_mₑ": 6.0, "hole_masses_by_direction_mₑ": {"along c": 2.3, "at 19° from b": 18, "at 19° from the normal to the bc plane": "over 50"}, "hole_density_of_states_mass_mₑ": 7.3, "effective_density_of_valence_states_at_300_K_per_cm3": 4.9e+20, "valence_top_at": "Γ", "distance_to_the_next_valence_band_eV": 0.41}, "ground_state": {"method": "r²SCAN+rVV10", "program": "dft", "energy_above_hull_meV_per_atom": 229, "magnetic_order": "none"}, "notes_on_the_results": {"notes": ["Holes, whose edge lies at Γ: 2.28 mₑ along c, 18.2 at 19° from b and 150 at 19° from the normal to the bc plane, with a harmonic mean of 5.99. Their density-of-states mass, with all bands and valleys, is 7.27 mₑ. At the edge's own wavevector, the next band lies 0.51 eV lower. Among the states within 0.1 eV of the edge, that vertical distance falls to about 0.41 eV.", "The remaining notes are on the crystal's structure and ground state.", "In our tests on crystals of molecules, so narrow a gap in r²SCAN+rVV10 was typically 25 to 40% narrower than HSE06's."], "on_the_method": {"known_error": "We have no test on crystals of molecules or on bands as narrow as its electrons' and holes', whose masses depend strongly on the functional, and whose real carriers often hop as small polarons."}}, "run_times": {"this_property": ["r²SCAN+rVV10 single point with band energies, 4 runs (50 atoms, 18 k-points): from 17 s (bands at 50 k-points) to 88 s (bands at 302 k-points) on 16 vCPUs, summing to 3.8 min.", "BoltzTraP2, band interpolation and Boltzmann transport (50 atoms, 2 bands, 312 irreducible k-points): 2 s on 4 vCPUs (AMD EPYC).", "Together these used 61 vCPU-minutes."]}}